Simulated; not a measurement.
{"formula": "Ti2Cu2Zn", "space_group": "I4/mmm", "property": "relaxed structure and formation energy", "method": {"name": "r²SCAN", "program": "dft", "known_error": "On alloys and other crystals with few anions or none in our tests, it missed measured formation enthalpies by 0.05 eV per atom and volumes by 1.5% on average. Its competing phases and elements may have used any of our builds. Put on one zero, their energies agreed within 0.13 meV per atom in nine of ten, but about one magnetic run in fifty ended in another state."}, "notes": ["A learned potential took the relaxation's first steps, and DFT finished it. No distortion of lower symmetry was looked for, except any that an order of spins or orbitals brings, so the crystal may be unstable against one.", "The hull is built from a list of measured and predicted phases of these elements, in the same method. Most of those were relaxed by a learned potential and then loosely by DFT, which in a few left the potential's cell as it was.", "In our tests the cohesive energies of 22 transition metals missed by 0.4 eV per atom on average, and a compound carries its elements' errors in proportion.", "The states at the Fermi level are averaged over about 0.1 eV.", "The formation energy is relative to ω-Ti (lower in r²SCAN than its usual form), fcc Cu and hcp Zn.", "Our list of phases has no other structure of this formula, so none was compared."], "structure": {"cell": {"a": 2.988, "c": 15.776}, "sites": [["Ti", "4e", 0, 0, 0.1924], ["Cu", "4e", 0, 0, 0.41], ["Zn", "2a", 0, 0, 0]], "relaxed_in": "r²SCAN", "before_relaxation": {"source": "a calculated one from the Alexandria database", "space_group": "I4/mmm", "cell": {"a": 3.028, "c": 15.792}, "sites": [["Ti", "4e", 0, 0, 0.1932], ["Cu", "4e", 0, 0, 0.4085], ["Zn", "2a", 0, 0, 0]]}}, "values": {"formation_energy_eV_per_atom": -0.137, "energy_above_hull_meV_per_atom": 49, "cohesive_energy_eV_per_atom": 3.86, "band_gap_eV": 0.0, "states_at_fermi_level_per_eV_per_atom": 0.39, "unenhanced_sommerfeld_coefficient_mJ_per_K2_per_mol_of_atoms": 0.92, "density_g_per_cm3": 6.8, "volume_Å3_per_atom": 14.09, "magnetic_order": "none", "dimensions_of_bonding": 3, "is_polar": false, "nearest_neighbours_Å": {"Cu–Zn": 2.55, "Ti–Cu": 2.66}, "neighbours": {"Ti": "4 Cu at 2.66 Å, 8 Ti (4 at 2.79 and 4 at 2.99 Å) and 1 Zn at 3.03 Å", "Cu": "4 Zn at 2.55 Å, 4 Ti at 2.66 Å and 5 Cu (1 at 2.84 and 4 at 2.99 Å)", "Zn": "8 Cu at 2.55 Å, 4 Zn at 2.99 Å and 2 Ti at 3.03 Å"}, "lowest_mixture_of_other_formulas": [{"formula": "Ti3Cu4", "space_group": "I4/mmm", "share_of_atoms": 0.467, "formation_energy_eV_per_atom": -0.14, "structure_is_from": "the Materials Project"}, {"formula": "TiZn", "space_group": "P4/mmm", "share_of_atoms": 0.267, "formation_energy_eV_per_atom": -0.263, "structure_is_by_analogy": true}, {"formula": "TiCu2Zn", "space_group": "Fm-3m", "share_of_atoms": 0.267, "formation_energy_eV_per_atom": -0.19, "structure_is_from": "the Materials Project"}], "energy_above_that_mixture_meV_per_atom": 49}, "notes_on_the_results": {"notes": ["No lower state came from starting with parallel spins."]}, "run_times": {"relaxation_and_ground_state": ["The learned potential PET-MAD, first guess at the structure, which DFT may not use (5 atoms): 9 s on 4 vCPUs (AMD EPYC).", "r²SCAN single point, 5 runs (5 atoms): from 7 s (675 k-points, light settings) to 11 s (1,600 k-points) on 4 vCPUs (AMD EPYC), summing to 45 s.", "r²SCAN relaxation (5 atoms, 576 k-points, 6 steps): 14 s on 4 vCPUs (AMD EPYC).", "r²SCAN relaxation (5 atoms, 1,600 k-points, 5 steps): 9 s on 16 vCPUs (AMD EPYC).", "r²SCAN single point with band energies (5 atoms, 675 k-points, bands at 292 k-points): 14 s on 4 vCPUs (AMD EPYC).", "Together these used 7.9 vCPU-minutes."]}}